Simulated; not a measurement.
{"formula": "K2RuW3O12", "space_group": "R-3m", "property": "refractive index and optical absorption", "method": {"name": "r²SCAN by independent particles, moved to HSE06's gap, without excitons, local fields, phonons or spin–orbit coupling", "program": "dft", "known_error": "We have no test on magnets, and in our tests on 54 other crystals with direct gaps over 1.2 eV, it missed the refractive index measured below the gap by 3% on average."}, "notes": ["Spin–orbit coupling, which is left out, may change the gap and this spectrum.", "The onsets share the error of HSE06's gap. In our one test on a magnet of a 4d or 5d metal HSE06's gap was about 2 eV wider than the measured one, and in 44 magnetic insulators of 3d metals it missed by 0.7 eV on average.", "The remaining notes are on the crystal's structure and ground state.", "The magnetic orders were compared without spin–orbit coupling, which is strong on Ru, and can change which is lowest.", "r²SCAN can choose the wrong magnetic order, or give one to a crystal that really has none."], "caution": "Some of these results are doubtful; see the notes after them.", "values": {"refractive_index_at_long_wavelengths": 2.3, "electronic_permittivity": 5.28, "refractive_index_at_589_nm": 2.41, "refractive_index_at_589_nm_by_polarisation": {"across c": 2.33, "along c": 2.56}, "birefringence_at_long_wavelengths": 0.229, "birefringence_at_589_nm": 0.295, "abbe_number": null, "onset_of_direct_absorption_at_1_per_μm_eV": 1.72, "onset_above_band_gap_eV": 0.23, "onset_of_direct_absorption_at_10_per_μm_eV": 1.78, "direct_absorption_at_589_nm_per_μm": 0.51, "efficiency_of_an_ideal_solar_cell_0.5_μm_thick_by_direct_absorption_percent": 18.0}, "structure": {"cell": {"a": 7.274, "c": 17.646}, "sites": [["K", "6c", 0, 0, 0.3512], ["Ru", "3a", 0, 0, 0], ["W", "9d", 0.5, 0, 0.5], ["O", "18h", 0.1226, 0.8774, 0.1892], ["O", "18h", 0.1262, 0.8738, 0.9353]], "relaxed_in": "r²SCAN", "starting_structure": "a calculated one from the Alexandria database"}, "ground_state": {"method": "r²SCAN", "program": "dft", "energy_above_hull_meV_per_atom": 68, "magnetic_order": "antiferromagnetic", "kind_of_order_is_decided_in_this_method": false}, "notes_on_the_results": {"notes": ["Every transition is moved up by 1.27 eV, which makes the least direct gap 1.68 eV, as in HSE06. The band gap in HSE06 is 1.49 eV, and without phonons nothing is absorbed between the two.", "The transition across r²SCAN's least direct gap is forbidden or nearly so: its Kane energy 2|p|²/m is under 0.01 eV. The first transition at that point whose mean Kane energy is 1 eV or more lies 2.74 eV higher.", "The polarisations' onsets lie close together: their spread, from where one reaches 1 per μm to where all do, is 0.03 eV.", "Up to 9 eV, the mean ε₂, smoothed by 0.1 eV, has 5 peaks, of which the lowest in energy and the most prominent are 1.3 at 1.8 eV, 1.1 at 3.0 eV, 9.3 at 5.5 eV and 2.7 at 8.0 eV.", "Light of 589 nm lies above the direct gap, so the index there is the real part of a complex one, which we haven't tested and which can change fast with the wavelength. The mean index rises by 0.4094 from 656 to 486 nm, for an Abbe number of 3.5, which doesn't count, since the crystal absorbs at or near those wavelengths.", "Sunlight (AM1.5G) offers 29.4 mA/cm² above the band gap of 1.49 eV, of which a film 500 nm thick on a mirror, with no reflection at its front, absorbs 16.6 by direct transitions. With only the radiative loss of a perfect absorber with that gap, a film's efficiency would be 18.0%. That is as uncertain as the absorption near the edge.", "The shift exceeds the gap that it corrects, so the strength of the absorption near the edge is uncertain. Where that absorption is strong, the index is uncertain too, even at long wavelengths. In a magnet one shift for all transitions is crude, and those within an ion's own shell, which colour many such crystals, are missing. Its magnetic order, with its orbitals, has less symmetry than the given structure, and so adds to any difference between polarisations. Domains, or warmth, would average that part out. If p, d or f levels of W form a band edge, spin–orbit coupling mixes them, which can brighten a weak or forbidden transition, though not one that parity forbids.", "The order of its spins splits polarisations that the given structure makes alike, so the spread of the onsets is unsure, and the birefringence may owe something to that order.", "HSE06 can hold up moments and open a false gap in a compound of a 4d or 5d metal that is really a metal, as many ruthenates and molybdates are.", "The remaining notes are on the crystal's structure and ground state.", "The magnetic order is undecided, since the lowest states are too close to rank with confidence.", "A distortion to a lower symmetry shifts atoms by up to 0.05 Å, which is averaged out in the structure that is given.", "Without a U, the gap in r²SCAN of a compound with moments on an open d shell can be several times too narrow."]}, "run_times": {"this_property": ["HSE06 single point with band energies (36 atoms, 15 k-points, bands at 8 k-points, spin-polarised): 4.3 min on 16 vCPUs (Intel Xeon).", "r²SCAN single point with independent-particle optics (36 atoms, 75 k-points, 301 bands, k·p interpolation between the k-points, spin-polarised): 3.8 min on 16 vCPUs (Intel Xeon).", "r²SCAN single point with independent-particle optics (36 atoms, 75 k-points, 1 k-point for the optics, 82 empty bands, spin-polarised): 88 s on 16 vCPUs (Intel Xeon).", "Together these used 2.6 vCPU-hours."]}}